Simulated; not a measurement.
{"formula": "Ag3AuSe2", "space_group": "I4_132", "property": "point defect", "of": {"defect": "Sm on Ag's site"}, "method": {"name": "DD-RSH-CAM supercell at one k-point, with the atoms held where r²SCAN left them after a search in PBEsol, and corrected for its size, with the 4f electrons of Sm held in the core, as many as Sm³⁺ has", "program": "VASP 6.6.1, with our DFT code for the band gap and the permittivities, and pydefect 0.10.1 for the correction", "known_error": "This sort of defect wasn't checked systematically, but donors' levels deeper than 0.1 eV were 0.4 eV from measured ones on average, and anion vacancies' 0.2 eV; any level at which the 4f shell of Sm gains or loses an electron is missing, and so is any charge that needs one."}, "notes": ["Only the nearest neighbours are listed, so longer bonds may be left out.", "A shallow level's depth isn't the hybrid's own, since the model takes its mass and permittivity from the study in r²SCAN.", "The remaining notes are on the crystal's structure and ground state.", "r²SCAN puts Cu's and Ag's filled d levels too high, so such a compound's gap is typically 0.6 to 1.1 eV too narrow, and can close."], "caution": "Some of these results are doubtful; see the notes after them.", "structure": {"cell": {"a": 10.036}, "sites": [["Ag", "24f", 0.3708, 0, 0.25], ["Au", "8a", 0.125, 0.125, 0.125], ["Se", "16e", 0.2675, 0.2675, 0.2675]], "relaxed_in": "r²SCAN", "starting_structure": "a measured one from the Crystallography Open Database"}, "values": {"host_band_gap_eV": 0.94, "stable_charges": [2, 1, 0], "further_charges_may_be_stable": true, "transition_levels": [{"charges": "+2/+1", "above_valence_band_eV": 0.91, "below_conduction_band_eV": 0.03, "kind": "shallow donor"}, {"charges": "+1/0", "above_valence_band_eV": 0.94, "below_conduction_band_eV": 0.0, "kind": "shallow donor"}]}, "ground_state": {"method": "r²SCAN", "program": "our DFT code", "energy_above_hull_meV_per_atom": 0, "magnetic_order": "none"}, "notes_on_the_results": {"notes": ["Those differ slightly, which adds to the error of any difference between the runs, and can by itself fail a check.", "Charges from +2 to 0 were calculated, in a supercell of 48 atoms whose images lie 10.0 Å apart. There, at one mean-value k-point, away from Γ, VASP relaxed ten defect structures with PBEsol, and then, with r²SCAN, the best at each charge that the defect held. A relaxation stops, often at its first step in the second functional, once it is predicted to gain under 4 meV more in the first or 8 meV in the second, and that gain is counted. One that runs out of steps may have up to 50 meV left. The size correction (after Kumagai and Oba) uses a static permittivity of 21, from our DFT code's perturbation theory with r²SCAN. That functional gives this crystal a direct gap of only 0.43 eV, so the permittivity is a rough one, from a coarse k-mesh that avoids the points of high symmetry.", "VASP then ran DD-RSH-CAM on two of the defect's structures and on the perfect cell, with the atoms held. Those are the states that were stable in r²SCAN or might become so, and the hybrid hasn't tested any other charge. The valence-band top is the perfect cell's highest level, moved by r²SCAN's step from its k-point to the true top, and the gap of 0.9 eV is DD-RSH-CAM's by our DFT code. These values leave out spin–orbit coupling, which widens the ground state's gap by 0.02 eV. DD-RSH-CAM's share of exact exchange falls from 100% at short range to 8% at long range, which is the inverse of the crystal's electronic permittivity, and is half way between at 0.4 Å. Where a band edge is made of d levels whose shell isn't full, DD-RSH-CAM's gap can be far too wide: by 1 to 3 eV in the monoxides from MnO to NiO (Liu et al., 2020, J. Phys.: Condens. Matter 32, 015502). In our tests it is 0.7 eV too wide in TiO₂, whose shell is empty, and in LiCoO₂, whose cobalt has no moment, it is 6.5 eV where HSE06 gives 4.2.", "As the Fermi level rises through the gap, the defect's charge goes from +2 to +1, then 0. (+2/+1) is shallow: no deeper state of its electron was found, and a hydrogen-like model with a calculated band mass of 0.2 free-electron masses binds it by roughly 0.025 eV. (+1/0) is shallow: no deeper state of its electron was found, and a hydrogen-like model with a calculated band mass of 0.2 free-electron masses binds it by under 0.01 eV. No negative state was found to be stable in the gap.", "Counting from the valence-band top, the study from r²SCAN's energies, in HSE06's gap of 0.9 eV, has (+2/+1) shallow, about 0.025 eV from the conduction-band bottom by a hydrogen-like model; (+1/0) shallow, under 0.01 eV from the conduction-band bottom by a hydrogen-like model.", "At a charge of +2, it has 4 Se at 2.82 to 2.90 Å, 2 Au at 3.15 to 3.19 Å and 4 Ag at 3.26 to 3.36 Å, where Ag had 4 Se at 2.76 to 2.88 Å, 4 Ag at 3.04 to 3.11 Å and 2 Au at 3.04 Å.", "In DD-RSH-CAM some of the charge is in a band at a charge of +1, so that state is left out.", "The 4f electrons of Sm are held in the core, so any band edge, level or trapping that they would bring is left out. No run was made at a negative charge, since the search stops where PBEsol shows no level of the defect's own for more electrons, so such a state isn't ruled out.", "These further numbers aren't settled. A state at a charge of +1 isn't counted, since some of the charge is in a band. If it is counted, then by DD-RSH-CAM's own states, at +2 and +1, (+2/+1) lies 0.41 eV inside the conduction band. The energy of so spread an electron depends on the cell. At its one k-point, the perfect crystal's lowest empty level lies 0.78 eV above the conduction-band bottom, and the electron gains up to 0.15 eV by exchange with itself.", "The remaining notes are on the crystal's structure and ground state.", "The ground state's band edges weren't searched for again with spin–orbit coupling, so its gap with that may be too wide."]}, "run_times": {"this_property": ["Our DFT code, r²SCAN DFPT permittivity and Born charges with their ground state (24 atoms, 5×5×5 k-mesh, further k-points of its own for the field's response): 2.5 min on 16 vCPUs (AMD EPYC).", "Our DFT code, RPA@r²SCAN dielectric matrix at one q-point with its ground state (24 atoms, 1 k-point, 2,109 empty bands, 100 eV screening cutoff): 63 s on 16 vCPUs (AMD EPYC).", "Our DFT code, DD-RSH-CAM single point, 2 runs (24 atoms, 3×3×3 k-mesh): 92 s to 2.5 min each on 16 vCPUs (AMD EPYC).", "Our DFT code, HSE06 single point, 2 runs (24 atoms, 3×3×3 k-mesh): 1.7 min each on 16 vCPUs (AMD EPYC).", "Our DFT code, r²SCAN single point with band energies (24 atoms, 32 k-points, bands at 4 k-points): 22 s on 4 vCPUs (AMD EPYC).", "Our DFT code, r²SCAN DFPT permittivity and Born charges with their ground state (24 atoms, 3×3×3 k-mesh): 12 min on 16 vCPUs (AMD EPYC).", "Our DFT code, r²SCAN DFPT Γ-point phonons with their ground state (24 atoms, 3×3×3 k-mesh): 35 min on 16 vCPUs (AMD EPYC).", "pydefect, finite-size charge corrections, 8 runs: 2 to 3 s each on 4 vCPUs (AMD EPYC), summing to 18 s.", "Its runs, timed or not, include those on the perfect crystal, and the semilocal search for the defect's structures."]}}